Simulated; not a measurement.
{"formula": "FrKMnCl4", "space_group": "P2_1/m", "property": "orbital make-up of the electronic states", "method": {"name": "r²SCAN+U+rVV10 (U = 1.7 eV on Mn), with Löwdin's projections of the states", "program": "our DFT code", "known_error": "In our tests on eleven compounds of Cr to Ni, VASP's U, which acts on other orbitals than our DFT code's, gave the d states 1 to 9 points more of the valence edge, in one made the lowest empty state another band's, and moved the d states' centre up by up to 0.4 eV and the anion's p down by up to 0.6 in the five where those were compared, while another choice of orbitals often changes a share by 10 to 60% of itself."}, "notes": ["Our DFT code projects the states on free atoms' orbitals, made orthogonal by Löwdin's method, and our own script averages over energy, so counts and shares are approximate.", "A shell's centre is the mean energy of the middle 80% of its filled states, over all its element's atoms, and its marks are the means around their 10% and 90% points. Its count includes its share of the bonds, so a formally empty shell has one too.", "Energies are from the valence-band top, and states are counted down to −12 eV, or −17 for K 3p and Cl 3p. A shell may have gaps between its marks, so its centre is a mean and needn't be a level. Weight in a distant band can pull a mark far out, and the centre too.", "The U lowers the filled states of the shell that it acts on and raises the empty ones, so these figures depend on its size.", "The shares of the highest filled and the lowest empty state are means over any states that are degenerate with them. Those within 0.3 eV can differ, since a flatter band nearby can outweigh that state.", "The values leave out spin–orbit coupling.", "The remaining notes are on the crystal's structure and ground state.", "Nearly all the compounds of Fr from which the hull is built are copies of like elements' compounds, so a missing competing phase is likelier than usual.", "In our tests on five chlorides and bromides, the gap in r²SCAN with a U was up to 1.5 eV too narrow.", "r²SCAN+U+rVV10 can choose the wrong magnetic order, or give one to a crystal that really has none."], "caution": "Some of these results are doubtful; see the notes after them.", "values": {"filled_shells": {"K 3p": {"electrons_per_atom": 6.0, "centre_eV": -12.19, "lower_mark_eV": -12.2, "upper_mark_eV": -12.1}, "Mn 3d": {"electrons_per_atom": 5.2, "centre_eV": -2.49, "lower_mark_eV": -3.7, "upper_mark_eV": -0.4}, "Cl 3p": {"electrons_per_atom": 5.7, "centre_eV": -1.91, "lower_mark_eV": -3.4, "upper_mark_eV": -0.8}}, "shares_within_0.3_eV_of_the_valence_band_top_percent": {"Cl 3p": 66, "Mn 3d": 32, "the rest": 2}, "shares_within_0.3_eV_of_the_conduction_band_bottom_percent": {"Mn 3d": 45, "Cl 3p": 4, "the rest": 51}, "shares_of_the_highest_filled_state_percent": {"Cl 3p": 70, "Mn 3d": 29, "the rest": 2}, "shares_of_the_lowest_empty_state_percent": {"Mn 3d": 5, "Cl 3p": 2, "the rest": 93}}, "structure": {"cell": {"a": 6.426, "b": 7.241, "c": 10.213, "beta": 113.92}, "sites": [["Fr", "2e", 0.1586, 0.25, 0.4066], ["K", "2e", 0.3113, 0.25, 0.9732], ["Mn", "2e", 0.6709, 0.25, 0.7897], ["Cl", "2e", 0.8897, 0.25, 0.6555], ["Cl", "2e", 0.8786, 0.25, 0.0406], ["Cl", "4f", 0.5652, 0.489, 0.2561]], "relaxed_in": "r²SCAN+U+rVV10 (U = 1.7 eV on Mn)", "starting_structure": "a guess, made by putting other elements into another crystal's structure, with its cell estimated from like compounds, by learned potentials and a fit to DFT's volumes"}, "ground_state": {"method": "r²SCAN+U+rVV10", "program": "our DFT code", "energy_above_hull_meV_per_atom": 52, "magnetic_order": "antiferromagnetic"}, "notes_on_the_results": {"notes": ["The highest energy at which K 3p holds most of the states is −12.08 eV, and the next band begins 6.20 eV above that.", "The rest of the states lies in shells that aren't named, such as most elements' outer s, or in no orbital, as between the atoms. At the conduction-band bottom it is so large that the named shells are a poor description. Most metals' empty p shells aren't projected on, so their neighbours' counts and shares take in part of that weight.", "The remaining notes are on the crystal's structure and ground state.", "The crystal's relaxation moved far from the starting structure."]}, "run_times": {"this_property": ["Our DFT code, r²SCAN+U+rVV10 single point with density of states (14 atoms, 48 k-points, 432-point k-mesh for the density of states, spin-polarised): 2.0 min on 16 vCPUs (AMD EPYC)."]}}